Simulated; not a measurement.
{"property": "hyperfine couplings of a paramagnetic defect, as ESR and ENDOR would see them", "host": "germanium", "formula": "Ge", "defect": "Mn on a site of Ge", "symbol": "Mn_Ge", "charge": 0, "spin_S": "3/2", "method": "HSE06 in the plane-wave PAW program VASP 6.6.1 (a patched build), in a supercell at a fixed spin. The starting structure and the spin came from an earlier search over sites, shapes and spins, in r²SCAN and HSE06 in our DFT code.", "no_result": "Its calculation didn't finish. So it has no couplings here, which says nothing of the real defect's.", "run_times": ["an HSE06 relaxation and hyperfine couplings in VASP, with no result as it passed its time limit: 60,004 s on 32 vCPUs (Intel Xeon)."]}